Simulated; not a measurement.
{"formula": "Sr6AgSi2", "space_group": "Immm", "property": "orbital make-up of the electronic states", "method": {"name": "r²SCAN, with Löwdin's projections of the states", "program": "our DFT code", "known_error": "In our tests on 61 crystals, our DFT code and VASP agreed within 0.05 eV on a centre and 1 point on a share nine times in ten, but another choice of orbitals often changes a share by 10 to 60% of itself, and typically moves a centre by 0.1 eV, or by 0.3 for an early metal's d and 0.7 for a metal's p."}, "notes": ["Our DFT code projects the states on free atoms' orbitals, made orthogonal by Löwdin's method, and our own script averages over energy, so counts and shares are approximate.", "The remaining notes are on the crystal's structure and ground state.", "r²SCAN can give a metal moments that are too large, or that the real one lacks, and can choose the wrong order."], "values": {"filled_shells": null, "shares_at_the_fermi_level_percent": null}, "structure": {"cell": {"a": 10.568, "b": 10.798, "c": 11.406}, "sites": [["Sr", "8l", 0, 0.3116, 0.3224], ["Sr", "8m", 0.1978, 0, 0.2328], ["Sr", "8n", 0.1801, 0.2833, 0], ["Ag", "2a", 0, 0, 0], ["Ag", "2c", 0.5, 0.5, 0], ["Si", "4e", 0.3745, 0, 0], ["Si", "4j", 0.5, 0, 0.3928]], "relaxed_in": "r²SCAN", "starting_structure": "a calculated one from the Alexandria database"}, "ground_state": {"method": "r²SCAN", "program": "our DFT code", "energy_above_hull_meV_per_atom": 89, "magnetic_order": "ferromagnetic"}, "notes_on_the_results": {"notes": ["A run for this analysis departs from the ground state's: a moment differs by 0.27 μB. So one of the two isn't converged, or they are in different states. For that reason its figures, which follow, don't count as the crystal's values. Filled states per atom, of the shells that this analysis covers, with their centre, and in brackets their mean energies around the 10% and the 90% mark: Ag 4d, 9.9 electrons at −4.55 eV (−4.77 to −4.35); Si 3p, 4.0 electrons at −1.51 eV (−3.41 to −0.36). Energies are from the Fermi level, and states are counted down to −12 eV, or −17 for Si 3p. A shell may have gaps between its marks, and a little weight in a distant band can pull either one far out.", "A run for this analysis departs from the ground state's: a moment differs by 0.27 μB. So one of the two isn't converged, or they are in different states. For that reason its figures, which follow, don't count as the crystal's values. States at the Fermi level, per eV and per atom of each element: Sr 4d 0.347, Ag 4d 0.006 and Si 3p 0.196. So the states there are 65% Sr 4d, 12% Si 3p and 23% in other orbitals. The d shell of Sr is wide enough to take in part of its neighbours' states, so its share can be too high. All the states, of both spins, per eV and atom: 0.358 at the Fermi level. Below it they average 0.714 over 0.3 eV and 0.679 over 1.5 eV, and above it 0.757 and 0.682. Averaged over about 0.1 eV, the curve that gives those means has 0.725 at its own Fermi level, so the figures at the Fermi level depend much on how the states are smeared and sampled. Within 1.5 eV of the Fermi level, and averaged over about 0.1 eV, that density is highest (0.98) at −0.80 eV, and stays above half of that from −1.08 to +0.58 eV. It is lowest (0.32) at −1.25 eV."]}, "run_times": {"this_property": ["Our DFT code, r²SCAN single point with density of states, 8 runs (18 atoms, 9×9×9 k-mesh for the density of states, spin-polarised): from 4.5 min to 12 min (both of those: 7×7×7 k-mesh) on 16 vCPUs, summing to 69 min.", "Of these, the runs added for the analysis of the shells (methods run: r²SCAN) used 9.8 vCPU-hours.", "Of these, the runs added for the analysis of the Fermi level (methods run: r²SCAN) used 8.7 vCPU-hours.", "A calculation may also rest on runs that weren't added for it."]}}